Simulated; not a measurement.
{"material": "amorphous As₃₅Te₆₀Se₅", "family": "infrared chalcogenide glasses", "design": {"base": "Te", "second": "Se", "second_percent": 5, "third": "As", "third_percent": 35, "fourth": null, "fourth_percent": 0}, "nominal_atomic_percent": {"As": 35.0, "Se": 5.0, "Te": 60.0}, "method": "One cell of this glass, which learned potentials quenched from the melt and DFT then relaxed. One cell's values scatter about the glass's. The melts were cooled under a load, which was chosen to bring six trial glasses near their measured densities. So fast a quench leaves more disorder than a real glass has, and the composition may really crystallise or unmix. VASP then calculated the cells in r²SCAN+rVV10 at one k-point, without spin. A cell counts as relaxed if no force is over 0.15 eV/Å. A learned potential proposes how the ions follow a strain or a field, and directions in which it slides are pinned. That can leave one cell's modulus a fifth too high. The moduli are Voigt's averages, an upper bound. Neighbours are counted within 0.4 Å of the sum of their covalent radii but not across four-membered rings, and their means are over the atoms. The mean bond length averages each kind of bond's median. The formation energy is from the elements' crystals and molecules, whose runs had their own cutoff and k-meshes, with no correction. The electrons' responses are plain r²SCAN's. The spectrum is of independent electrons on a finer mesh, with the empty bands raised by HSE06's shift. Tauc's line is fitted where α is 100,000 to 400,000 per cm. The index is at 1550 nm, from that spectrum alone. The index leaves out the defects' absorption, below the Tauc gap or under 0.25 eV in r²SCAN. A nearly gapless cell's index can be a fifth from the others'.", "check_against_measurements": {"summary": "Against measurements on chalcogenide films and glasses, this method's mean error, and its root-mean-square error in a change, were: density 3% low and 4% (32 cases, and 1 with no value); Young's modulus 14% low and 20% (32 cases); index 7% high and 11% (18 cases); dielectric constant κ 4% high and 24% (8 cases, and 2 with no value); Tauc gap 22% low and 29% (27 cases). Over amorphous materials of all sorts, they were 1% high and 2% for 50 bond lengths, and 1% high and 13% for 53 coordination numbers. Between like materials the Tauc gap did no better than predicting no change. There were too few cases to judge dielectric constant κ. No formation energy or thermal conductivity was compared.", "properties": {"density": {"bar": "met", "least_change_taken_as_resolved": "10%"}, "Young's modulus": {"bar": "missed, with an error in a change of 20%, against a bar of 13% and 44% for predicting no change", "least_change_taken_as_resolved": "22%"}, "refractive index": {"bar": "missed, with an error in a change of 11%, against a bar of 3.5% and 22% for predicting no change", "least_change_taken_as_resolved": "13%"}, "mean bond length": {"bar": "missed, with an error in a change of 2.7% among films, against a bar of 2% and 22% for predicting no change", "least_change_taken_as_resolved": "4%"}, "mean coordination number": {"bar": "missed, with an error in a change of 13% (15% among films), against a bar of 10% and 69% for predicting no change", "least_change_taken_as_resolved": "17%"}}, "failed": {"Tauc gap, between like materials": "an error in a change of 29%, against a bar of 9% and 24% for predicting no change"}}, "atoms_in_the_cell": {"As": 34, "Se": 5, "Te": 59}, "density_g_per_cm3": 5.383, "youngs_modulus_gpa": 19.053, "mean_coordination": 2.449, "mean_bond_length_angstrom": 2.672, "formation_energy_ev_per_atom": 0.113, "refractive_index": 4.689, "tauc_gap_ev": 0.576, "bulk_modulus_gpa": 16.662, "shear_modulus_gpa": 7.276, "hse06_gap_between_levels_at_gamma_ev": 0.628, "failures": ["It gave no response to a field. Its Born charges missed their sum rule by over 0.1 e an atom, as a stalled run's can, and it is left out."], "structure_from_the_learned_potential": {"cubic_cell_side_angstrom": 14.647, "positions_angstrom": {"As": [[9.043, 6.843, 5.382], [6.179, 2.36, 8.183], [6.736, 5.114, 10.25], [10.98, 7.847, 9.653], [10.656, 12.799, 1.985], [3.227, 6.619, 1.434], [2.773, 9.915, 3.171], [10.516, 4.185, 3.474], [10.339, 7.635, 2.44], [4.089, 13.755, 11.232], [3.443, 4.863, 7.281], [6.282, 14.545, 8.472], [9.029, 1.128, 2.37], [14.307, 6.279, 8.543], [1.846, 2.682, 0.329], [8.972, 4.12, 10.77], [3.911, 1.932, 13.785], [8.678, 11.44, 1.511], [10.236, 10.259, 14.624], [1.494, 12.024, 3.617], [6.894, 5.731, 12.675], [12.14, 13.048, 9.079], [11.719, 1.859, 6.876], [9.904, 14.095, 3.922], [5.686, 7.049, 1.474], [8.752, 5.859, 3.102], [14.36, 9.314, 10.887], [2.698, 7.701, 12.491], [1.501, 4.916, 5.697], [1.384, 14.342, 6.337], [4.023, 13.59, 8.732], [7.212, 8.582, 9.534], [14.048, 0.067, 14.189], [9.888, 13.84, 9.62]], "Se": [[14.281, 4.311, 7.101], [9.327, 8.027, 0.28], [5.329, 3.142, 10.281], [9.266, 8.941, 8.316], [9.167, 6.221, 11.915]], "Te": [[5.943, 8.214, 12.521], [4.281, 10.369, 7.003], [5.747, 8.067, 7.327], [0.526, 1.755, 4.795], [5.766, 9.565, 0.623], [0.571, 11.208, 12.523], [11.81, 9.891, 11.219], [7.554, 13.235, 4.713], [1.038, 13.311, 10.649], [1.942, 0.55, 1.958], [0.502, 1.974, 12.725], [3.379, 4.283, 2.688], [8.732, 11.761, 6.946], [6.752, 14.479, 11.056], [0.708, 11.75, 8.161], [5.673, 7.74, 4.006], [11.456, 5.772, 5.423], [8.898, 11.025, 12.5], [5.189, 10.99, 3.168], [2.018, 4.57, 9.603], [7.638, 13.047, 14.273], [12.214, 6.192, 0.858], [0.068, 7.201, 12.441], [5.452, 4.994, 4.739], [4.535, 11.168, 11.581], [2.628, 9.813, 0.511], [9.429, 0.836, 7.632], [4.157, 2.435, 6.463], [6.752, 11.212, 9.893], [3.655, 6.744, 10.219], [9.177, 9.664, 4.019], [3.303, 5.473, 13.708], [12.725, 5.024, 10.337], [7.732, 2.458, 13.423], [10.609, 0.918, 11.553], [11.942, 3.175, 13.677], [12.668, 0.464, 4.677], [2.228, 0.862, 8.653], [10.486, 4.67, 8.619], [5.662, 3.153, 0.736], [12.682, 1.621, 1.23], [13.305, 0.708, 8.582], [14.224, 11.95, 1.717], [8.619, 2.641, 4.512], [9.559, 4.052, 0.172], [14.286, 5.318, 2.418], [2.261, 9.572, 8.829], [6.668, 14.644, 2.105], [11.472, 11.964, 6.732], [1.361, 7.502, 6.022], [14.611, 7.94, 3.572], [3.647, 14.097, 14.639], [14.375, 9.421, 0.573], [7.686, 5.121, 6.852], [3.697, 13.735, 5.348], [0.073, 10.716, 5.38], [11.676, 10.786, 3.305], [12.575, 8.154, 7.57], [12.14, 13.573, 12.748]]}}, "structure_relaxed_by_dft": {"cubic_cell_side_angstrom": 14.782, "positions_angstrom": {"As": [[9.109, 6.849, 5.354], [6.152, 2.522, 8.266], [6.893, 5.264, 10.307], [10.969, 7.794, 9.438], [10.842, 13.085, 1.705], [3.185, 6.617, 1.616], [2.966, 9.978, 3.137], [10.552, 4.156, 3.399], [10.452, 7.632, 2.455], [4.389, 13.938, 11.648], [3.341, 4.932, 7.371], [6.414, 0.042, 8.61], [8.925, 1.307, 2.191], [14.375, 6.398, 8.524], [1.795, 2.568, 0.232], [9.203, 4.451, 10.887], [3.821, 1.825, 13.708], [8.916, 11.605, 1.47], [10.469, 10.304, 14.771], [1.732, 12.072, 3.709], [7.014, 6.03, 12.697], [12.257, 13.18, 9.263], [11.913, 1.93, 7.002], [10.054, 14.447, 3.611], [5.669, 6.998, 1.588], [8.808, 5.85, 3.066], [14.286, 9.215, 11.283], [2.582, 7.655, 12.67], [1.427, 4.85, 5.702], [1.179, 14.285, 6.869], [4.226, 13.612, 8.677], [7.348, 8.876, 9.692], [13.902, 0.089, 14.189], [9.962, 14.023, 9.589]], "Se": [[14.333, 4.375, 7.158], [9.448, 8.118, 0.315], [5.476, 3.28, 10.421], [9.262, 9.114, 8.228], [9.181, 6.721, 11.779]], "Te": [[5.761, 8.355, 12.586], [3.92, 10.107, 7.479], [5.741, 8.108, 7.66], [0.676, 1.524, 5.253], [5.938, 9.546, 0.732], [14.544, 11.204, 13.05], [11.736, 9.806, 11.044], [7.823, 13.563, 4.653], [1.139, 13.445, 10.861], [1.875, 0.486, 1.884], [0.502, 1.837, 12.741], [3.39, 4.226, 2.721], [9.174, 11.79, 6.507], [6.892, 14.7, 11.219], [0.588, 11.668, 8.753], [5.749, 7.7, 4.117], [11.506, 5.712, 5.36], [9.089, 10.989, 12.631], [5.403, 10.991, 3.227], [1.904, 4.655, 9.651], [7.576, 12.772, 14.294], [12.374, 6.529, 0.997], [14.718, 7.02, 12.699], [5.481, 4.97, 4.786], [4.72, 11.311, 11.612], [2.889, 9.772, 0.47], [9.613, 0.775, 7.488], [3.915, 2.419, 6.81], [6.937, 11.463, 9.907], [3.641, 6.71, 10.414], [10.096, 9.83, 4.353], [3.224, 5.496, 14.007], [12.782, 5.277, 10.348], [7.827, 2.47, 13.392], [10.581, 1.117, 11.418], [11.894, 3.348, 13.759], [12.865, 0.676, 4.772], [2.297, 0.626, 9.09], [10.523, 4.731, 8.601], [5.841, 2.661, 0.656], [12.769, 1.763, 1.116], [13.444, 0.732, 8.768], [0.286, 12.632, 1.55], [8.603, 2.701, 4.441], [9.539, 4.284, 14.767], [14.353, 5.38, 2.532], [1.948, 9.281, 9.402], [6.513, 0.146, 2.035], [11.927, 12.174, 6.87], [1.531, 7.479, 5.737], [14.498, 8.082, 3.692], [3.61, 14.108, 14.322], [14.778, 9.745, 0.706], [7.788, 5.112, 6.828], [3.73, 13.661, 6.046], [0.204, 10.749, 5.35], [12.132, 11.36, 3.238], [12.58, 8.125, 7.387], [11.925, 13.856, 12.793]]}}, "run_times": ["melt and quench on a learned NEP in LAMMPS, and an anneal on PET-MAD-S 1.6, 6 runs (98 to 102 atoms): 793 to 1,327 s each on 4 vCPUs (AMD EPYC).", "r²SCAN+rVV10 relaxation in VASP, 6 runs (98 to 102 atoms): 864 to 3,779 s each on 16 vCPUs (AMD EPYC, Intel Xeon).", "r²SCAN response to a field in VASP, 3 runs (98 to 102 atoms): 5,175 to 9,493 s each on 16 vCPUs (AMD EPYC).", "r²SCAN+rVV10 elastic constants in VASP, 6 runs (98 to 102 atoms): 1,011 to 1,809 s each on 16 vCPUs (AMD EPYC, Intel Xeon).", "HSE06 levels in VASP, 4 runs (98 to 102 atoms): 179 to 347 s each on 16 vCPUs (AMD EPYC, Intel Xeon).", "r²SCAN optical spectrum in VASP, 4 runs (98 to 102 atoms): 499 to 965 s each on 16 vCPUs (AMD EPYC, Intel Xeon).", "r²SCAN+rVV10 force constants in VASP, 2 runs (102 atoms): 600 to 1,936 s each on 16 vCPUs (AMD EPYC).", "r²SCAN response to a field in VASP, with no result: 125 s on 16 vCPUs (AMD EPYC)."]}